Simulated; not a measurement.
{"formula": "Cs2LiInSb2", "space_group": "Ibam", "property": "spin–orbit splittings at the band edges", "method": {"name": "r²SCAN with spin–orbit coupling", "program": "dft", "known_error": "In our tests on 11 semiconductors with no atom heavier than tellurium, r²SCAN's split-off energies were typically 5% under the measured ones (in Carrier and Wei, arXiv:cond-mat/0403409), while its gaps are usually too narrow, and its spin splittings have had only one test against measurement (Sakano et al., arXiv:1205.3005)."}, "notes": ["The bands, and so the gap, were made self-consistent with spin–orbit coupling, with no atom moved.", "The crystal has an inversion, which with time reversal keeps every level twofold, so no band's spins are split.", "Coordinates of k are in the reciprocal axes of the conventional cell.", "The remaining notes are on the crystal's structure and ground state.", "Without spin–orbit coupling, a narrow gap in r²SCAN+rVV10 of a compound of Sb, Te, Hg or Tl can be too wide as well as too narrow.", "With spin–orbit coupling a gap in r²SCAN+rVV10 is usually too narrow, so it needn't be nearer the real one than the gap without."], "structure": {"cell": {"a": 7.05, "b": 17.342, "c": 7.106}, "sites": [["Cs", "8j", 0.2389, 0.1738, 0], ["Li", "4a", 0, 0, 0.25], ["In", "4b", 0.5, 0, 0.25], ["Sb", "8j", 0.2388, 0.4096, 0]], "relaxed_in": "r²SCAN+rVV10", "starting_structure": "a calculated one from the Alexandria database"}, "values": {"r²SCAN_gap_without_the_coupling_eV": 0.79, "r²SCAN_gap_with_the_coupling_eV": 0.63, "valence_top_at": "zone-boundary point k = (0, 1, 0)", "conduction_bottom_at": "Γ", "valence_spin_splitting_meV": 0, "valence_spin_splitting_coefficient_α_eV_Å": 0, "conduction_spin_splitting_meV": 0, "conduction_spin_splitting_coefficient_α_eV_Å": 0}, "ground_state": {"method": "r²SCAN+rVV10", "program": "dft", "energy_above_hull_meV_per_atom": 0, "magnetic_order": "none"}, "notes_on_the_results": {"notes": ["Without the coupling, neither edge is a threefold level that lies clear of the other bands, so no split-off energy is given."]}, "run_times": {"this_property": ["r²SCAN single point, 2 runs (12 atoms): 20 s (24 k-points) and 46 s (120 k-points) on 4 vCPUs (Intel Xeon).", "r²SCAN single point with band energies (12 atoms, 72 k-points, bands at 78 k-points): 20 s on 16 vCPUs (Intel Xeon).", "r²SCAN single point with band energies, 4 runs (12 atoms, 72 k-points): from 12 s (bands at 7 k-points) to 39 s (bands at 17 k-points) on 4 vCPUs (Intel Xeon), summing to 2.0 min.", "r²SCAN+SOC single point with band energies (12 atoms, 32 k-points, with a search for the band edges over many further k-points): 23 s on 16 vCPUs (Intel Xeon).", "Together these used 24 vCPU-minutes."]}}